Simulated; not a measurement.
{"formula": "Sc3MoRu4", "space_group": "R-3m", "property": "Mössbauer parameters", "of": {"nucleus": "99Ru"}, "method": {"name": "r²SCAN", "program": "dft", "known_error": "In our tests its isomer shifts missed 11 measured ones by 0.06 mm/s on average, of a range of 1.9."}, "notes": ["The parameters are for atoms at rest. Velocities are for the γ ray of 89.4 keV. The coupling is eQVzz, for the excited level's tabulated quadrupole moment Q of +231 mb (Stone, IAEA, INDC(NDS)-0833, 2021). A site's number counts its element's sites in the structure's order.", "The isomer shift is against Ru metal, from the density at the nucleus by a straight line that is fitted to the measured shifts of 11 sites. Four of those are complex ions, which we calculated in salts of our own choice. We haven't compared this nucleus's calculated couplings with measured ones."], "structure": {"cell": {"a": 4.478, "c": 21.885}, "sites": [["Sc", "3a", 0, 0, 0], ["Sc", "6c", 0, 0, 0.2513], ["Mo", "3b", 0, 0, 0.5], ["Ru", "6c", 0, 0, 0.1298], ["Ru", "6c", 0, 0, 0.3805]], "relaxed_in": "r²SCAN", "starting_structure": "a guess, made by putting other elements into another crystal's structure, and relaxing or resizing it with learned potentials"}, "values": {"sites": {"Ru1": {"isomer_shift_mm_per_s": -0.05, "quadrupole_coupling_mm_per_s": 0.06, "Vzz_1e21_V_per_m2": 0.74, "asymmetry": 0, "Vzz_axis": "along c (towards a neighbouring Sc)"}, "Ru2": {"isomer_shift_mm_per_s": -0.07, "quadrupole_coupling_mm_per_s": -0.03, "Vzz_1e21_V_per_m2": -0.39, "asymmetry": 0, "Vzz_axis": "along c (along its bonds to Mo and Sc)"}}, "mean_isomer_shift_mm_per_s": -0.06}, "ground_state": {"method": "r²SCAN", "program": "dft", "energy_above_hull_meV_per_atom": 0, "magnetic_order": "none"}, "notes_on_the_results": {"notes": ["By Löwdin's projections, Ru1's d orbitals hold 7.40 electrons, and dxy + dx²−y² − (dxz + dyz)/2 − dz² is −0.14, with z along the axis of Vzz; Ru2's d orbitals hold 7.51 electrons, and dxy + dx²−y² − (dxz + dyz)/2 − dz² is +0.15, with z along the axis of Vzz. These counts move charge from anions to cations, so they compare only between sites with like neighbours, and to about 0.03 electron. A positive imbalance makes Vzz more positive, but uneven p orbitals, which aren't counted, often outweigh it."]}, "run_times": {"this_property": ["r²SCAN single point with electric field gradients (8 atoms, 2,916 k-points): 13 s on 16 vCPUs (AMD EPYC).", "r²SCAN single point with electric field gradients (8 atoms, 1,372 k-points): 23 s on 4 vCPUs (AMD EPYC).", "r²SCAN single point (8 atoms, 864 k-points): 19 s on 4 vCPUs (AMD EPYC).", "Together these used 6.3 vCPU-minutes."]}}